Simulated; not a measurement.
{"formula": "MgNiO2", "space_group": "R-3m", "property": "lattice thermal conductivity", "of": {"temperature_K": 300}, "method": {"name": "the phonons' Boltzmann equation with three-phonon, four-phonon and isotope scattering but none by spins, and wave-like tunnelling between branches, on forces from r²SCAN+U", "program": "The DFT code, phono3py 4.13 and FourPhonon 1.3, with our own scripts for the force constants", "known_error": "In our test of r²SCAN near 300 K on 44 crystals that are bonded in three dimensions, it lay typically 13% above single crystals' measured values and 50% above polycrystals', and one in ten was off by a factor of 2. None of those was a metal or a magnet, or held hydrogen."}, "notes": ["The conductivity is a mean over directions, for the perfect lattice as it is at 0 K, whether or not that survives to this temperature.", "The force constants were fitted to the forces in 78 randomly displaced supercells, with Born charges found by perturbation theory with PBEsol+U, on the crystal as relaxed in that, with a U of 6.2 eV on Ni.", "The forces are those of the antiferromagnetic state that was calculated, at 0 K. Heat that the spins carry is left out, and so is their scattering of phonons. That scattering would lower the lattice's part, above all where the spins are disordered. In our test at 300 K, MnF₂, MnO and MnTe, and NiO and Fe₂O₃ with a U, came out at 0.7 to 1.4 times their measured conductivities, but Cr₂O₃ at 3.4 times.", "The strongest bonds set the cubic forces' share, which says little of a loosely held atom.", "The carriers' medians are weighted by the heat that each mode carries, and that of the free path needn't be the product of the other two. These medians follow whichever modes still carry the heat, so more scattering can raise them.", "Branches are counted from the lowest at each wavevector.", "The phonons' mesh has 3,249 wavevectors, and a listed mode's share of the heat is that of all its equivalent wavevectors together. The modes nearest Γ also stand for the longer waves that the mesh misses, so their shares, and those of the lowest frequencies, depend on the mesh.", "Tunnelling between branches is in the conductivity, and is left out of the shares of the heat and of the medians.", "The grains' walls are taken to scatter every phonon. The values by axis within one grain include tunnelling.", "The crystal is taken as perfectly ordered, and any mixing of its elements on one kind of site, as in a solid solution, would usually lower the conductivity, and greatly if their masses differ widely.", "The heat capacity and the diffusivity too are the vibrations' alone.", "Wavevectors q are in the reciprocal axes of the conventional cell.", "The remaining notes are on the crystal's structure and ground state.", "In our tests on oxides of divalent Mn or Ni, the gap in r²SCAN with a U was mostly too narrow, by up to 1.8 eV.", "r²SCAN+U can choose the wrong magnetic order, or give one to a crystal that really has none."], "structure": {"cell": {"a": 2.976, "c": 14.412}, "sites": [["Mg", "3a", 0, 0, 0], ["Ni", "3b", 0, 0, 0.5], ["O", "6c", 0, 0, 0.251]], "relaxed_in": "r²SCAN+U (U = 2.4 eV on Ni)", "starting_structure": "a calculated one from the Open Quantum Materials Database"}, "values": {"conductivity_W_per_m_K": 25, "conductivity_by_axis_W_per_m_K": {"a": 27, "b": 27, "c": 22}, "isotopically_pure_conductivity_W_per_m_K": 27, "conductivity_in_100_nm_grains_W_per_m_K": 15, "conductivity_by_axis_within_one_100_nm_grain_W_per_m_K": {"a": 17, "b": 17, "c": 11}, "frequency_below_which_heat_is_carried_in_100_nm_grains_cm-1": {"50%": 182, "90%": 387}, "percent_of_heat_by_the_lowest_three_branches_in_100_nm_grains": 64, "lattice_thermal_diffusivity_mm2_per_s": 7.2, "isochoric_heat_capacity_MJ_per_m3_K": 3.47, "heat_carriers": {"median_free_path_nm": 44, "median_speed_km_per_s": 4.5, "median_lifetime_ps": 9.4, "percent_of_heat_capacity_that_carries_half_the_heat": 1.2}, "frequency_below_which_heat_is_carried_cm-1": {"50%": 119, "90%": 341}, "percent_of_heat_by_frequency_cm-1": {"0 to 50": 10, "50 to 100": 34, "100 to 150": 17, "150 to 200": 11, "200 to 250": 6, "250 to 300": 7, "300 to 350": 6, "350 to 400": 4, "400 to 450": 3, "over 450": 2}, "percent_of_heat_by_branch": {"1": 17, "2": 34, "3": 25, "4": 6, "5": 8, "6": 3, "7 to 12": 6}, "modes_that_carry_the_most_heat": [{"branch": 3, "at": "q = (1/19, 0, 0)", "equivalent_wavevectors": 6, "frequency_cm-1": 56, "speed_km_per_s": 8.1, "lifetime_ps": 56, "percent_of_heat": 5.0}, {"branch": 2, "at": "q = (0, 1/19, 1/3)", "equivalent_wavevectors": 6, "frequency_cm-1": 50, "speed_km_per_s": 4.8, "lifetime_ps": 140, "percent_of_heat": 4.5}, {"branch": 3, "at": "q = (0, 0, 1/3)", "equivalent_wavevectors": 2, "frequency_cm-1": 62, "speed_km_per_s": 8.0, "lifetime_ps": 110, "percent_of_heat": 4.1}, {"branch": 2, "at": "q = (1/19, 1/19, 0)", "equivalent_wavevectors": 6, "frequency_cm-1": 58, "speed_km_per_s": 4.8, "lifetime_ps": 130, "percent_of_heat": 3.4}, {"branch": 2, "at": "q = (1/19, 0, 1/3)", "equivalent_wavevectors": 6, "frequency_cm-1": 50, "speed_km_per_s": 4.8, "lifetime_ps": 100, "percent_of_heat": 3.1}, {"branch": 3, "at": "q = (0, 1/19, 1/3)", "equivalent_wavevectors": 6, "frequency_cm-1": 83, "speed_km_per_s": 7.8, "lifetime_ps": 23, "percent_of_heat": 1.9}, {"branch": 2, "at": "q = (1/19, 0, 0)", "equivalent_wavevectors": 6, "frequency_cm-1": 33, "speed_km_per_s": 4.8, "lifetime_ps": 56, "percent_of_heat": 1.8}, {"branch": 1, "at": "q = (1/19, 0, 1/3)", "equivalent_wavevectors": 6, "frequency_cm-1": 49, "speed_km_per_s": 4.7, "lifetime_ps": 60, "percent_of_heat": 1.8}], "heat_capacity_weighted_anharmonic_linewidth_percent_of_frequency": 1.1, "cubic_forces_at_classical_thermal_displacements_percent_of_harmonic": 16, "four_phonon_percent_of_heat_carrying_phonons_scattering": 6, "tunnelling_percent_of_conductivity": 1}, "ground_state": {"method": "r²SCAN+U", "program": "dft", "energy_above_hull_meV_per_atom": 10, "magnetic_order": "antiferromagnetic"}, "notes_on_the_results": {"notes": ["The conductivity would be 7% higher without four-phonon scattering, and 1% lower in the relaxation-time approximation.", "Our own correction for the longest sound waves, which phono3py's mesh samples poorly, gives 11% of the conductivity.", "By the fitted force constants, the lowest optical mode at Γ is 241 cm⁻¹, moving the atoms mostly perpendicular to c, with 52% of its kinetic energy on Mg and 42% on Ni; and the lowest mode of the waves that double the cell, at q = (0, 0, 3/2), is 138 cm⁻¹, moving the atoms mostly perpendicular to c, with 87% of its kinetic energy on Ni and 13% on O. A mode can be low because its atoms are heavy, so these shares needn't show which atom is held most loosely.", "A separate calculation of its harmonic spectrum, by frozen waves, found no imaginary mode at its own wavevectors."]}, "run_times": {"this_property": ["Drawing of randomly displaced supercells: 1 s on 4 vCPUs (AMD EPYC).", "r²SCAN+U single point, 46 runs (spin-polarised): from 11 s (24 atoms, 32 k-points) to 34 s (40 atoms, 12 k-points) on 16 vCPUs (AMD EPYC), summing to 13 min.", "r²SCAN+U single point, 36 runs (spin-polarised): from 15 s (32 atoms, 2×2×2 k-mesh) to 36 s (32 atoms, 15 k-points) on 4 vCPUs (AMD EPYC), summing to 14 min.", "PBEsol+U single point, 2 runs (8 atoms, spin-polarised): 7 s (128 k-points) and 9 s (675 k-points) on 4 vCPUs (AMD EPYC).", "PBEsol+U relaxation (8 atoms, 128 k-points, spin-polarised, 6 steps): 9 s on 4 vCPUs (AMD EPYC).", "PBEsol+U single point with band energies, 2 runs (8 atoms, 675 k-points, spin-polarised): 8 s (bands at 6 k-points) and 13 s (bands at 89 k-points) on 4 vCPUs (AMD EPYC).", "PBEsol+U DFPT permittivity and Born charges with their ground state (8 atoms, 128 k-points, 128-point k-mesh for the field's response in a reduced basis, 576-point k-mesh for the sum of the electric susceptibility, spin-polarised): 2.1 min on 4 vCPUs (AMD EPYC).", "phono3py and FourPhonon, phonon Boltzmann transport with three-phonon scattering and randomly sampled four-phonon processes, after a fit of force constants to given forces (4 atoms, 3,249 three-phonon q-points): 2.3 min on 16 vCPUs (AMD EPYC).", "Together these used 5.1 vCPU-hours."]}}